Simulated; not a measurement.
{"formula": "CH5B9Br5Cs", "space_group": "P4/nmm", "property": "large polarons", "method": {"name": "r²SCAN+rVV10, by Fröhlich's model and Feynman's solution of it, from the band masses, the Born charges and the vibrations at Γ, with the response to a field in r²SCAN", "program": "dft", "known_error": "In our tests on six simple semiconductors and halides, the electrons' coupling lay within 20% of the value that follows from measurements in five (listed by Devreese, arXiv:cond-mat/0004497) and was half of it in CuCl (whose measured phonon we took from memory), and holes, edges of d or f bands and compounds of Pb, Bi or Po weren't tested."}, "notes": ["Spin–orbit coupling is left out. Where an edge is made of the levels of Br, other than s levels, it can change that carrier's mass severalfold, and the other values change with the mass.", "Masses are in electron masses, at the polar phonons' energy from each band edge, and α is the Fröhlich coupling. The model leaves out short-range forces, which can trap a carrier whatever its α.", "The remaining notes are on the crystal's structure and ground state.", "The gap in r²SCAN+rVV10 is typically 20 to 30% too narrow, by our tests."], "caution": "Some of these results are doubtful; see the notes after them.", "values": {"electron_frohlich_coupling": null, "electron_polaron_binding_meV": null, "electron_polaron_mass_m_e": null, "hole_frohlich_coupling": null, "hole_polaron_binding_meV": null, "hole_polaron_mass_m_e": null, "mean_longitudinal_polar_phonon_meV": null}, "structure": {"origin_choice": 2, "cell": {"a": 8.376, "c": 10.393}, "sites": [["Cs", "2a", 0.75, 0.25, 0], ["B", "2c", 0.25, 0.25, 0.1943], ["B", "8i", 0.25, 0.0943, 0.4428], ["B", "8j", 0.1407, 0.1407, 0.2979], ["C", "2c", 0.25, 0.25, 0.5313], ["H", "2c", 0.25, 0.25, 0.6348], ["H", "8i", 0.25, 0.5356, 0.4875], ["Br", "2c", 0.25, 0.25, 0.0078], ["Br", "8j", 0.0134, 0.0134, 0.773]], "relaxed_in": "r²SCAN+rVV10", "starting_structure": "a measured one from the Crystallography Open Database"}, "ground_state": {"method": "r²SCAN+rVV10", "program": "dft", "energy_above_hull_meV_per_atom": 52, "magnetic_order": "none"}, "notes_on_the_results": {"notes": ["A polar vibration is so soft that the coupling depends on small errors in the forces. The lowest polar one lies at 42 cm⁻¹, and its kinetic energy is 68% Cs and 22% Br. Adding (2.5 meV)² to the square of each vibration's energy changes the coupling by more than our limit of 8%.", "ε∞ is 2.98 and ε₀ is 3.97, and 1/ε∞ − 1/ε₀, as a mean over directions, is 0.0836. The longitudinal polar modes that screen most lie between 6 and 72 meV. One mean stands for them only roughly. Of all this, only ε∞ counts as a value.", "Electrons, at Z: the conductivity mass is 0.84, and α uses ⟨√m⟩² = 0.97. Summed over the polar modes, α is 3.24, and with a mean phonon of 10 meV the length √(ħ/2mω) is 19.7 Å. The polaron is bound by 34.5 meV, and its mass is 2.1. With the band's anisotropy, the coupling is taken to add to the polaron's mass as α = 3.89 would in a round band. By direction and band, the masses run from about 0.61 to 3.7 or more, so one mass stands for them only roughly. At 0.30 Å⁻¹ from this edge the band is still within 0.03 eV of it, where even the heaviest fitted mass would put it 0.09 eV away. So the band is flatter along that way than the model takes it to be, or has another valley there, and these carriers' values are rough. None of these numbers for the electrons counts as a value, since they rest on that soft vibration.", "Holes, at M: the conductivity mass is 1.4, and α uses ⟨√m⟩² = 1.6, over 2 bands. Summed over the polar modes, α is 4.42, and with a mean phonon of 10 meV the length √(ħ/2mω) is 15.4 Å. The polaron is bound by 47.3 meV, and its mass is 4.9. The bands' mixing, which is left out, would make the polaron heavier. By direction and band, the masses run from about 0.92 to 7.2 or more, so one mass stands for them only roughly. None of these numbers for the holes counts as a value, since they rest on that soft vibration.", "The lowest vibration at Γ, at 18 cm⁻¹, is too near zero to tell whether the crystal would distort."]}, "run_times": {"this_property": ["r²SCAN+rVV10 finite-difference Γ-point phonons with their ground state (42 atoms, 3×3×3 k-mesh): 4.6 min on 16 vCPUs (AMD EPYC).", "r²SCAN DFPT permittivity and Born charges with their ground state (42 atoms, 3×3×3 k-mesh, further k-points of its own for the field's response): 16 s on 16 vCPUs (AMD EPYC).", "r²SCAN+rVV10 single point with band energies, 2 runs (42 atoms, 3×3×3 k-mesh, bands at 49 k-points): 17 s each on 16 vCPUs (AMD EPYC).", "Together these used 87 vCPU-minutes."]}}